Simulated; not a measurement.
{"formula": "C6H14Cl2N8Sn", "space_group": "P2_1/c", "property": "effective masses", "method": {"name": "r²SCAN+rVV10 without spin–orbit coupling or phonons, as the bare bands' conductivity masses, averaged over each edge's carriers at 300 K", "program": "The DFT code and BoltzTraP2 26.3.1"}, "notes": ["A carrier's mass is the harmonic mean over directions.", "The distance to the next band is the least at one k-point, among the states within 0.1 eV of the edge.", "A density-of-states mass gives the effective density of states at 300 K, and can lie under the conductivity mass where a band isn't parabolic.", "Spin–orbit coupling splits a degenerate valence top, and can make the holes' density-of-states mass lighter.", "Coordinates of k are in the reciprocal axes of the conventional cell.", "The remaining notes are on the crystal's structure and ground state.", "In a crystal of molecules, the gap in r²SCAN+rVV10 was typically 35 to 45% narrower than by G₀W₀ in our tests."], "structure": {"cell": {"a": 8.705, "b": 7.474, "c": 10.888, "beta": 112.2}, "sites": [["Sn", "2a", 0, 0, 0], ["C", "4e", 0.0222, 0.219, 0.4852], ["C", "4e", 0.2399, 0.0146, 0.8273], ["C", "4e", 0.4296, 0.6854, 0.4145], ["N", "4e", 0.2274, 0.5435, 0.437], ["N", "4e", 0.3484, 0.6697, 0.4933], ["N", "4e", 0.3656, 0.5718, 0.3096], ["N", "4e", 0.415, 0.5425, 0.2032], ["H", "4e", -0.0139, 0.1813, 0.3815], ["H", "4e", 0.058, 0.6543, 0.9717], ["H", "4e", 0.151, 0.1811, 0.54], ["H", "4e", 0.1657, 0.1171, 0.7618], ["H", "4e", 0.3808, 0.6514, 0.1412], ["H", "4e", 0.4583, 0.0341, 0.2598], ["H", "4e", 0.468, 0.2253, 0.5731], ["Cl", "4e", 0.1904, 0.0165, 0.249]], "relaxed_in": "r²SCAN+rVV10", "starting_structure": "a measured one from the Crystallography Open Database"}, "values": {"electron_mass_mₑ": 13, "electron_masses_by_direction_mₑ": {"at 3° from [101]": 11, "along b": 12, "at 17° from [10−1]": 19}, "electron_density_of_states_mass_mₑ": 8.8, "effective_density_of_conduction_states_at_300_K_per_cm3": 6.6e+20, "conduction_bottom_at": "Γ", "distance_to_the_next_conduction_band_eV": 0.0, "hole_mass_mₑ": 6.4, "hole_masses_by_direction_mₑ": {"along b": 2.9, "at 20° from c": 12, "at 20° from the normal to the bc plane": 25}, "hole_density_of_states_mass_mₑ": 12, "effective_density_of_valence_states_at_300_K_per_cm3": 1e+21, "valence_top_at": "zone-boundary point k = (0, 0.5, 0.5)", "distance_to_the_next_valence_band_eV": 0.0}, "ground_state": {"method": "r²SCAN+rVV10", "program": "dft", "energy_above_hull_meV_per_atom": 267, "magnetic_order": "none"}, "notes_on_the_results": {"notes": ["Two bands meet at the valence top, to within 5 meV.", "The remaining notes are on the crystal's structure and ground state.", "Its volume ends 6% smaller than in the measured structure from which it began. The calculation leaves out thermal and zero-point expansion."], "on_the_method": {"known_error": "We have no test on crystals of molecules or on bands as narrow as its electrons' and holes', whose masses depend strongly on the functional, and whose real carriers often hop as small polarons."}}, "run_times": {"this_property": ["r²SCAN+rVV10 single point with band energies, 6 runs (62 atoms, 18 k-points): from 9 s (bands at 1 k-point) to 57 s (bands at 320 k-points) on 16 vCPUs, summing to 3.3 min.", "BoltzTraP2, band interpolation and Boltzmann transport (62 atoms, 12 bands, 450 irreducible k-points): 6 s on 4 vCPUs (AMD EPYC).", "Together these used 54 vCPU-minutes."]}}